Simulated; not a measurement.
{"formula": "Ag2SO3", "space_group": "P2_1/c", "property": "point defect", "of": {"defect": "Ag vacancy", "site": ["Ag", "4e", 0.069, 0.0217, 0.2027]}, "method": {"name": "r²SCAN supercell at one k-point, searched from several starting structures in PBEsol, corrected for its size, and set against HSE06's band edges", "program": "VASP 6.6.1, with our DFT code for the band edges and the permittivity, and pydefect 0.10.1 for the correction", "known_error": "This sort of defect wasn't checked systematically, but donors' levels deeper than 0.1 eV were 0.4 eV from measured ones on average, and anion vacancies' 0.6 eV, and localised holes were up to 0.8 eV too deep; formation energies were 0.5 eV off for Schottky and Frenkel pairs, nearly all in halides, and a like calculation of neutral oxygen vacancies was 0.8 eV off."}, "notes": ["Charges from +1 to −1 were calculated, in a supercell of 96 atoms whose images lie 12.2 Å apart. There, at one mean-value k-point, away from Γ, VASP relaxed twelve defect structures with PBEsol, and then, with r²SCAN, the best at each charge that the defect held. A relaxation stops, often at its first step in the second functional, once it is predicted to gain under 4 meV more in the first or 8 meV in the second, and that gain is counted. One that runs out of steps may have up to 50 meV left. The size correction (after Kumagai and Oba) uses a static permittivity of 8.4 to 11.1 by axis. Of two sites it is on the one that is lowest at a charge of −1, by 0.04 eV in PBEsol. Its other charges were started only there, and on another site its levels may differ.", "The remaining notes are on the crystal's structure and ground state.", "r²SCAN puts Cu's and Ag's filled d levels too high, so such a compound's gap is typically 0.8 to 1.5 eV too narrow, and can close."], "caution": "Some of these results are doubtful; see the notes after them.", "values": {"host_band_gap_eV": 3.51, "stable_charges": [0, -1], "further_charges_may_be_stable": true, "transition_levels": [{"charges": "0/-1", "above_valence_band_eV": 0.67, "below_conduction_band_eV": 2.84, "kind": "hole localised at the defect"}], "formation_energy_with_fermi_level_at_valence_band_top_eV": {"0": 0.89, "-1": 1.56}, "formation_energy_with_fermi_level_in_mid_gap_eV": -0.19, "growth_for_these_energies": {"favours_the_defect": "most", "chemical_potentials_from_elements_at_0_K_eV": {"Ag": -0.22}, "in_equilibrium_with": ["the phases into which the crystal would decompose, in its place", "solid AgS₂ (structure by analogy)", "solid Ag₃SO₄ from our own calculations", "solid Ag₂S₂O₇ from the Materials Project"]}, "unpaired_electrons": {"0": 1, "-1": 0}}, "structure": {"cell": {"a": 4.603, "b": 8.01, "c": 10.276, "beta": 111.88}, "sites": [["Ag", "4e", 0.069, 0.0217, 0.2027], ["Ag", "4e", 0.3652, 0.1129, 0.5641], ["S", "4e", 0.313, 0.7076, 0.6201], ["O", "4e", 0.1644, 0.6238, 0.1281], ["O", "4e", 0.3086, 0.6944, 0.4721], ["O", "4e", 0.3462, 0.2196, 0.784]], "relaxed_in": "r²SCAN", "starting_structure": "a measured one from the Crystallography Open Database"}, "ground_state": {"method": "r²SCAN", "program": "our DFT code", "energy_above_hull_meV_per_atom": 97, "magnetic_order": "none"}, "notes_on_the_results": {"notes": ["Aligned by the mean electrostatic potential, HSE06's valence-band top lies 0.67 eV below r²SCAN's, and its conduction-band bottom 0.31 eV above r²SCAN's, whose gap is 2.54 eV with the supercell's settings. Unless it is said below, a deep level stays put while those edges move, so its depth changes by that edge's shift.", "At the level (0/−1) the hole is localised on a single Ag (one with 3 O neighbours). Its energy is taken from the orbital that it empties, in the distorted cell with that orbital filled, since r²SCAN would spread it out, and moves with the valence-band top from r²SCAN to HSE06. In our tests holes that spread this far over their neighbours came out 0.2 to 0.3 eV too deep in a cell of the usual size. It isn't known whether the defect can turn positive, since no starting structure put a second hole into the first one's distortion.", "At a charge of −1, its 4 nearest O (at first 2.41 to 2.76 Å away) move about 0.15 Å outwards, and its nearest S (at first 2.46 Å away) moves about 0.05 Å inwards. At a charge of 0 the defect has the localised hole. 49% of its orbital is on one Ag, with 9% on one S nearby. The Ag's 3 bonds to O, of 2.42 to 2.48 Å, change by between −0.19 and +0.10 Å. The Ag moves 0.28 Å relative to those neighbours.", "These energies put the crystal 97 meV per atom above its competing phases of other formulas, so it is taken as level with them, which narrows the chemical potentials' range or fixes them.", "The following capture's numbers are only for information, and aren't settled, since the carrier is loosely trapped, and in GaN such a one's emission came out 0.8 eV too low. At a charge of 0 the defect can capture an electron from the conduction-band bottom, which frees 2.84 eV. The atoms then move, by 5.5 amu^½ Å in mass-weighted distance, and give 0.69 eV to phonons, so the emission peaks at 2.15 eV. Of that relaxation, 0.22 eV is the correction for the cell's size, mostly for the ions' polarisation beyond it. The motion and its forces are only those within the cell. By the forces that set off that motion, the phonons' mean energy is 57 meV, and so the Huang–Rhys factor is 12. That makes the band 0.47 eV wide at half its height in the cold, and 0.52 eV at 300 K. The two states' parabolas cross 1.7 eV up, which is the classical barrier to capture without light. Any error in HSE06's gap passes into these energies.", "By this method a hole also traps itself in the perfect crystal, by perhaps 0.26 eV, so no more than the rest of its depth binds it to the defect.", "With the Fermi level at the valence-band top, the formation energy is 2.95 eV at a charge of +1. By these runs that charge is never stable, and in a larger cell the defect may not keep it.", "O₂ is taken as no richer than at 1000 K and 1 bar, and all else is at 0 K. With the Fermi level less than 1.95 eV below the conduction-band bottom its energy is below zero, so it would form until it had pushed the Fermi level back. No growth is in equilibrium with so unstable a crystal. Its own atoms' chemical potentials are on average 0.10 eV higher than those that are used, and one element's may be many times that, which would shift the formation energies, but not the levels.", "HSE06 often makes so wide a gap too narrow, by a few tenths of an eV or, in the widest, by over 2 eV, so levels may lie further from one edge or both than is given, and one just inside the true gap may be missed. The edges' error also passes into the formation energies of charged states, and of those with a shallow or localised carrier."]}, "run_times": {"this_property": ["Our DFT code, r²SCAN single point (24 atoms, 36 k-points): 14 s on 4 vCPUs (AMD EPYC).", "Our DFT code, HSE06 single point with band energies (24 atoms, 45 k-points, bands at 3 k-points): 5.0 min on 16 vCPUs (AMD EPYC).", "Our DFT code, r²SCAN single point with band energies (24 atoms, 64 k-points, bands at 4 k-points): 10 s on 16 vCPUs (AMD EPYC).", "Our DFT code, r²SCAN DFPT Γ-point phonons, permittivity and Born charges with their ground state (24 atoms, 54 k-points, further k-points of its own for the field's response): 6 s on one H100 GPU.", "pydefect, finite-size charge corrections, 21 runs: 2 to 4 s each on 4 vCPUs, summing to 61 s.", "Its runs, timed or not, include those on the perfect crystal, and any on an element, but not those behind its hull of competing phases."]}}